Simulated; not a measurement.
{"material": "amorphous Al₀.₉Sc₀.₁O₁.₀₉N₀.₂₇ on Si", "family": "amorphous insulators on silicon, germanium and other cubic channels", "design": {"channel": "Si", "host": "Al", "guest": "Sc", "share": 0.1, "nitrogen": 0.2}, "what": "one cell of amorphous Al₀.₉Sc₀.₁O₁.₀₉N₀.₂₇", "formula": "Al47Sc5N14O57", "method": "Quenched from the melt with the learned potential PET-MAD, which also gave the vibrations, and relaxed with its cell in r²SCAN (our DFT code). The gap with vibrations is from one snapshot, so its difference from the gap at rest is noisy. A gap is at Γ. It passes over one filled level for every 20 anions, and up to as many empty ones that are spread over fewer than ten atoms. Our DFT code is version 0.2.0, and VASP is version 6.6.1, in our patched build r10. PET-MAD gives forces in two ways, as the gradient of its energy and by a quicker direct prediction, which needn't agree with it. This cell was quenched with the gradient, and the glasses in the method's own check against measurements with the direct forces. The optical permittivity is from r²SCAN in VASP.", "check_against_measurements": {"summary": "This method failed its check, against internal photoemission from one group on 12 channels and photoemission from seven groups on silicon. Between channels, a change in the insulator's conduction edge over the channel's valence edge was 0.68 eV off (root mean square), where 0.5 was allowed and predicting no change gives 0.70. A change of insulator was 0.69 eV off for electrons, against 0.64, and 0.87 for holes, against 0.92. Without silica, both were about twice as far off as predicting no change. Against internal photoemission, the conduction edges of insulators other than silica lay 0.5 eV too low on silicon, on average, and 0.5 eV too high on germanium. Barriers for holes were 0.7 eV too high on average, and Al₂O₃'s and HfO₂'s on silicon 0.9 to 2.3 eV too high. Nine of the alloy channels weren't compared, SiGe among them. The channel's gap, which the barrier for electrons subtracts, is unchecked, as are the density, the permittivity and the bonds.", "properties": {}}, "caveats": ["By our own rule, a cell is partly crystallised if its cations' strongest Bragg peak is over half a perfect crystal's. Glassy ones have 0.15 to 0.4 of it, and some lie between.", "The hybrid's gaps of these glasses can miss those of real films by about 2 eV either way. Silica's is 9.9 eV against a measured 8.9 (Afanas'ev and Stesmans, 2000)."], "quench_ps": 13.8, "partly_crystallised": false, "density_g_cm3": 3.119, "optical_permittivity_zz": 3.246, "gap_ev": {"r2scan": 3.732, "hse06": 4.631, "dielectric_dependent_pbe0": 5.889, "dielectric_dependent_pbe0_with_vibrations": 5.639}, "cations": {"Al": {"anions_around": 4.362, "median_bond_angstrom": 1.825}, "Sc": {"anions_around": 6.0, "median_bond_angstrom": 2.18}}, "largest_force_left_ev_angstrom": 0.011, "structure_from_learned_potential": {"lattice_angstrom": [[11.145, 0.0, 0.0], [0.0, 11.145, 0.0], [0.0, 0.0, 11.145]], "sites_fractional": [["Sc", 0.9364, 0.2406, 0.9246], ["O", 0.3771, 0.8989, 0.734], ["N", 0.6004, 0.9823, 0.7483], ["O", 0.9331, 0.5844, 0.0717], ["O", 0.9863, 0.4142, 0.5485], ["O", 0.4988, 0.3173, 0.458], ["O", 0.2143, 0.7063, 0.7436], ["Al", 0.0006, 0.5611, 0.4559], ["N", 0.4676, 0.6856, 0.6011], ["Sc", 0.9452, 0.9365, 0.9983], ["O", 0.1624, 0.5534, 0.9507], ["N", 0.424, 0.1559, 0.5903], ["N", 0.8327, 0.3757, 0.766], ["N", 0.8095, 0.895, 0.8973], ["Al", 0.1181, 0.8233, 0.7967], ["O", 0.6374, 0.493, 0.6039], ["Al", 0.3747, 0.2941, 0.134], ["Al", 0.3821, 0.7296, 0.7314], ["Sc", 0.2507, 0.101, 0.964], ["Al", 0.9158, 0.9316, 0.2955], ["O", 0.4064, 0.2663, 0.9785], ["Al", 0.8949, 0.6893, 0.1984], ["Al", 0.966, 0.452, 0.1839], ["Al", 0.2227, 0.5406, 0.0968], ["Al", 0.1551, 0.8608, 0.4522], ["Al", 0.5367, 0.3326, 0.9281], ["Al", 0.6942, 0.7809, 0.874], ["O", 0.979, 0.3142, 0.2846], ["O", 0.5779, 0.5298, 0.3409], ["Al", 0.0197, 0.6244, 0.9458], ["Al", 0.4945, 0.9721, 0.0999], ["Al", 0.0615, 0.2791, 0.545], ["O", 0.6976, 0.2528, 0.6075], ["O", 0.8063, 0.9662, 0.6269], ["Al", 0.7416, 0.5366, 0.2932], ["Al", 0.4232, 0.7112, 0.4481], ["Al", 0.4348, 0.9358, 0.3916], ["O", 0.9237, 0.6099, 0.5942], ["O", 0.4166, 0.0046, 0.9643], ["O", 0.1585, 0.9658, 0.3235], ["Al", 0.201, 0.6239, 0.3333], ["O", 0.9244, 0.1895, 0.5415], ["Al", 0.2344, 0.5419, 0.8027], ["N", 0.5106, 0.8024, 0.3272], ["Al", 0.9276, 0.2027, 0.177], ["O", 0.3764, 0.6028, 0.8437], ["Al", 0.1691, 0.3101, 0.7934], ["N", 0.9653, 0.8369, 0.1676], ["O", 0.7531, 0.9383, 0.3002], ["N", 0.112, 0.9962, 0.5615], ["Al", 0.1689, 0.0724, 0.6998], ["Al", 0.6653, 0.308, 0.1473], ["O", 0.3039, 0.3863, 0.754], ["Al", 0.9565, 0.931, 0.5849], ["Al", 0.6256, 0.6542, 0.6093], ["O", 0.1139, 0.7072, 0.4358], ["O", 0.3235, 0.338, 0.302], ["O", 0.127, 0.439, 0.1726], ["O", 0.9237, 0.6048, 0.8232], ["Al", 0.9505, 0.4819, 0.6976], ["O", 0.5428, 0.9542, 0.5175], ["O", 0.3725, 0.9059, 0.1842], ["Al", 0.679, 0.0752, 0.271], ["Al", 0.6719, 0.7999, 0.3451], ["O", 0.6734, 0.1408, 0.4126], ["O", 0.1372, 0.9783, 0.8249], ["O", 0.9349, 0.1094, 0.0501], ["O", 0.0682, 0.7792, 0.9488], ["Al", 0.7635, 0.0022, 0.7852], ["Al", 0.6334, 0.7329, 0.111], ["Sc", 0.7616, 0.4819, 0.9794], ["O", 0.1389, 0.4912, 0.3974], ["O", 0.1715, 0.9664, 0.0804], ["O", 0.6943, 0.7595, 0.4959], ["O", 0.0959, 0.2192, 0.6861], ["Al", 0.3486, 0.2207, 0.4249], ["O", 0.5204, 0.3371, 0.1965], ["O", 0.6068, 0.8752, 0.0528], ["Al", 0.8429, 0.2293, 0.6738], ["O", 0.6777, 0.2952, 0.9909], ["Al", 0.4879, 0.9202, 0.8549], ["N", 0.3618, 0.609, 0.3347], ["O", 0.1159, 0.2416, 0.9243], ["Al", 0.4643, 0.0044, 0.6463], ["O", 0.2868, 0.1538, 0.7826], ["O", 0.959, 0.8814, 0.4367], ["O", 0.9165, 0.3438, 0.0681], ["Al", 0.4366, 0.4731, 0.2661], ["O", 0.7476, 0.4045, 0.4007], ["Al", 0.8784, 0.7092, 0.7077], ["O", 0.5596, 0.0869, 0.1783], ["N", 0.1679, 0.2285, 0.4305], ["Al", 0.3962, 0.2571, 0.7228], ["N", 0.7181, 0.737, 0.7167], ["O", 0.8535, 0.1316, 0.7953], ["Al", 0.6705, 0.8789, 0.6082], ["O", 0.523, 0.7648, 0.863], ["O", 0.3569, 0.4628, 0.1165], ["N", 0.2141, 0.6924, 0.1713], ["O", 0.0973, 0.4539, 0.7596], ["N", 0.9165, 0.5627, 0.3072], ["O", 0.2782, 0.1624, 0.14], ["O", 0.732, 0.4543, 0.1555], ["O", 0.7685, 0.2036, 0.2178], ["Al", 0.2635, 0.0215, 0.2146], ["Al", 0.6718, 0.3781, 0.7092], ["Al", 0.5746, 0.1898, 0.5229], ["Al", 0.0904, 0.0819, 0.411], ["O", 0.5804, 0.4861, 0.9192], ["Al", 0.4982, 0.6206, 0.9416], ["O", 0.5414, 0.3067, 0.7712], ["N", 0.733, 0.6975, 0.2334], ["Al", 0.1561, 0.3567, 0.3149], ["O", 0.9571, 0.0902, 0.306], ["O", 0.699, 0.6621, 0.9817], ["Sc", 0.8258, 0.2499, 0.402], ["Al", 0.6037, 0.4321, 0.4591], ["Al", 0.3892, 0.737, 0.2131], ["O", 0.9892, 0.8228, 0.7004], ["O", 0.3171, 0.8429, 0.4572], ["Al", 0.125, 0.8174, 0.1124], ["O", 0.37, 0.0771, 0.3522], ["O", 0.484, 0.6697, 0.0961]]}, "structure_after_r2scan": {"lattice_angstrom": [[11.07, -0.164, -0.072], [-0.164, 11.015, 0.082], [-0.072, 0.082, 11.359]], "sites_fractional": [["Sc", 0.9366, 0.2445, 0.9191], ["O", 0.38, 0.8924, 0.7413], ["N", 0.6039, 0.9783, 0.7463], ["O", 0.9318, 0.5837, 0.0739], ["O", 0.9989, 0.4155, 0.549], ["O", 0.4982, 0.3024, 0.451], ["O", 0.2024, 0.7026, 0.7399], ["Al", 0.0033, 0.5592, 0.4536], ["N", 0.4614, 0.6851, 0.603], ["Sc", 0.9447, 0.9372, 0.9977], ["O", 0.1578, 0.5564, 0.9521], ["N", 0.4172, 0.1542, 0.596], ["N", 0.834, 0.3678, 0.7511], ["N", 0.811, 0.8909, 0.8951], ["Al", 0.1116, 0.8217, 0.7958], ["O", 0.6295, 0.4846, 0.6006], ["Al", 0.3675, 0.3041, 0.1323], ["Al", 0.367, 0.7285, 0.7222], ["Sc", 0.2568, 0.1079, 0.9638], ["Al", 0.9184, 0.9286, 0.2934], ["O", 0.3965, 0.2703, 0.9803], ["Al", 0.8929, 0.6867, 0.1999], ["Al", 0.9637, 0.4516, 0.1825], ["Al", 0.2193, 0.5471, 0.0959], ["Al", 0.1538, 0.8608, 0.4535], ["Al", 0.529, 0.339, 0.929], ["Al", 0.7055, 0.7649, 0.8734], ["O", 0.9798, 0.3127, 0.2795], ["O", 0.5772, 0.5241, 0.3449], ["Al", 0.0136, 0.6233, 0.9458], ["Al", 0.5014, 0.9858, 0.0991], ["Al", 0.0649, 0.2769, 0.5418], ["O", 0.6882, 0.236, 0.6086], ["O", 0.8079, 0.9644, 0.6252], ["Al", 0.7414, 0.5291, 0.297], ["Al", 0.4193, 0.7138, 0.4507], ["Al", 0.4339, 0.9429, 0.4023], ["O", 0.9224, 0.6062, 0.5894], ["O", 0.4294, 0.007, 0.961], ["O", 0.1634, 0.9645, 0.323], ["Al", 0.2004, 0.6264, 0.3287], ["O", 0.9222, 0.1892, 0.535], ["Al", 0.2281, 0.5423, 0.8075], ["N", 0.5075, 0.8137, 0.3372], ["Al", 0.9292, 0.2016, 0.17], ["O", 0.3704, 0.6176, 0.8468], ["Al", 0.1726, 0.3057, 0.7908], ["N", 0.9642, 0.8369, 0.166], ["O", 0.7564, 0.9358, 0.3061], ["N", 0.1157, 0.9964, 0.5582], ["Al", 0.1739, 0.072, 0.696], ["Al", 0.6479, 0.2815, 0.1479], ["O", 0.3062, 0.3928, 0.7542], ["Al", 0.9574, 0.9306, 0.5804], ["Al", 0.6184, 0.6467, 0.611], ["O", 0.1151, 0.7054, 0.4326], ["O", 0.321, 0.345, 0.2978], ["O", 0.1258, 0.4416, 0.1715], ["O", 0.9272, 0.6034, 0.8181], ["Al", 0.9534, 0.4771, 0.6928], ["O", 0.5451, 0.9737, 0.523], ["O", 0.3781, 0.9153, 0.1793], ["Al", 0.6812, 0.0679, 0.2657], ["Al", 0.6701, 0.797, 0.3493], ["O", 0.6715, 0.1399, 0.4014], ["O", 0.1411, 0.9765, 0.8189], ["O", 0.9334, 0.1104, 0.0448], ["O", 0.0652, 0.7805, 0.9484], ["Al", 0.7682, 0.9974, 0.7827], ["Al", 0.6423, 0.7408, 0.114], ["Sc", 0.7518, 0.4781, 0.0017], ["O", 0.1401, 0.4912, 0.3928], ["O", 0.1729, 0.9691, 0.0779], ["O", 0.6858, 0.7596, 0.5008], ["O", 0.1015, 0.2171, 0.6801], ["Al", 0.3474, 0.2256, 0.419], ["O", 0.5138, 0.345, 0.1926], ["O", 0.6237, 0.8942, 0.0931], ["Al", 0.8406, 0.2212, 0.6657], ["O", 0.6679, 0.2963, 0.9936], ["Al", 0.4963, 0.9172, 0.857], ["N", 0.3626, 0.6149, 0.3325], ["O", 0.1167, 0.2382, 0.9206], ["Al", 0.4634, 0.0057, 0.6547], ["O", 0.2874, 0.1602, 0.786], ["O", 0.962, 0.8807, 0.4347], ["O", 0.9163, 0.3447, 0.0631], ["Al", 0.4363, 0.4796, 0.264], ["O", 0.7503, 0.4007, 0.4086], ["Al", 0.8771, 0.7018, 0.7006], ["O", 0.5688, 0.1142, 0.1667], ["N", 0.1693, 0.2302, 0.4275], ["Al", 0.3967, 0.2625, 0.7187], ["N", 0.7163, 0.727, 0.7173], ["O", 0.8603, 0.1284, 0.7907], ["Al", 0.6681, 0.8768, 0.6122], ["O", 0.5416, 0.7693, 0.8883], ["O", 0.3553, 0.4739, 0.1125], ["N", 0.2146, 0.6978, 0.1708], ["O", 0.0953, 0.448, 0.765], ["N", 0.9181, 0.5591, 0.3057], ["O", 0.2759, 0.1663, 0.1407], ["O", 0.732, 0.4371, 0.1678], ["O", 0.7741, 0.1968, 0.2139], ["Al", 0.2653, 0.0225, 0.2123], ["Al", 0.6731, 0.3673, 0.7018], ["Al", 0.5703, 0.1672, 0.5161], ["Al", 0.0939, 0.0803, 0.4063], ["O", 0.5693, 0.4947, 0.9372], ["Al", 0.4861, 0.6263, 0.9536], ["O", 0.5405, 0.3126, 0.7759], ["N", 0.7312, 0.6937, 0.2415], ["Al", 0.1544, 0.3585, 0.3119], ["O", 0.9645, 0.0877, 0.2988], ["O", 0.7157, 0.6648, 0.9971], ["Sc", 0.8282, 0.2474, 0.3918], ["Al", 0.6032, 0.4211, 0.4583], ["Al", 0.3933, 0.7473, 0.2163], ["O", 0.9861, 0.8221, 0.6959], ["O", 0.3167, 0.8468, 0.4668], ["Al", 0.1233, 0.8186, 0.1095], ["O", 0.3753, 0.0818, 0.3507], ["O", 0.4873, 0.6812, 0.103]]}, "run_times": ["r²SCAN and HSE06 on the channel's crystal in our DFT code (8 atoms): 26 s on 16 vCPUs (Intel Xeon).", "melt and quench of the insulator on the channel with PET-MAD, 10 runs (242 atoms): 594 to 1,226 s each on 16 vCPUs (AMD EPYC, Intel Xeon).", "r²SCAN relaxation of the stack in our DFT code, 10 runs (242 atoms): 80 to 140 s each on 16 vCPUs (AMD EPYC, Intel Xeon).", "melt, quench and vibrations of the glass with PET-MAD, on its energy's gradient, 6 runs (123 atoms): 3,840 to 4,136 s each on 4 vCPUs (AMD EPYC, Intel Xeon).", "r²SCAN relaxation of the glass in our DFT code, 6 runs (123 atoms): 147 to 683 s each on 16 vCPUs (Intel Xeon).", "levels of the glass in our DFT code, once with HSE06 and twice with dielectric-dependent PBE0, 6 runs (123 atoms): 121 to 881 s each on 16 vCPUs (AMD EPYC, Intel Xeon)."]}